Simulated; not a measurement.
{"formula": "NaAl11O17", "space_group": "P6_3/mmc", "property": "formation and cohesive energy", "units": {"formation energy": "eV per atom", "cohesive energy": "eV per atom"}, "notes": ["These energies are for 0 K, without zero-point motion, and without spin–orbit coupling unless their method names it.", "The starting structure is a calculated one from the Materials Project, with 58 atoms in the primitive cell.", "Real β-alumina has extra Na and O, disordered in its conducting planes. This is the ideal NaAl₁₁O₁₇.", "A method without structure_from relaxed the crystal itself. Its time sums all of its runs on this crystal, with any search of magnetic orders. A method with structure_from starts from that ground state, whose runs its time leaves out, and so does one with relaxed_again_from, which then relaxes the crystal by its own method. Runs on elements and free atoms, which many crystals share, are mostly left out too. Machines differ, so like runs' times can differ severalfold. K-points are counted before symmetry."], "calculated": {"the local density approximation": [{"method": "LDA", "program": "our DFT code", "notes": ["Its PAW files were made for PBE, and in tests two programs' LDA formation energies typically differed by 0.01 eV per atom, and by 0.02 in oxides."], "values": {"formation energy": -3.306}, "vCPU_hours": 0.28, "longest_run": "Our DFT code, LDA single point (58 atoms, 16 k-points, spin-polarised): 29 s on 4 vCPUs (Intel Xeon)"}], "GGAs": [{"method": "BLYP", "program": "our DFT code", "values": {"formation energy": -3.149}, "vCPU_hours": 0.24, "longest_run": "Our DFT code, BLYP single point (58 atoms, 16 k-points, spin-polarised): 31 s on 4 vCPUs (Intel Xeon)"}, {"method": "PBE", "program": "our DFT code", "values": {"formation energy": -2.923}, "vCPU_hours": 0.19, "longest_run": "Our DFT code, PBE single point (58 atoms, 16 k-points, spin-polarised): 27 s on 4 vCPUs (Intel Xeon)"}, {"method": "PBEsol", "program": "our DFT code", "values": {"formation energy": -3.006}, "vCPU_hours": 0.36, "longest_run": "Our DFT code, PBEsol relaxation (58 atoms, 98 k-points, 2 steps): 44 s on 16 vCPUs (Intel Xeon)"}, {"method": "revPBE", "program": "our DFT code", "values": {"formation energy": -2.768}, "vCPU_hours": 0.25, "longest_run": "Our DFT code, revPBE single point (58 atoms, 16 k-points, spin-polarised): 31 s on 4 vCPUs (Intel Xeon)"}, {"method": "RPBE", "program": "our DFT code", "values": {"formation energy": -2.75}, "vCPU_hours": 0.26, "longest_run": "Our DFT code, RPBE single point (58 atoms, 16 k-points, spin-polarised): 28 s on 4 vCPUs (Intel Xeon)"}], "GGAs with dispersion forces": [{"method": "BEEF-vdW", "program": "VASP 6.6.1", "values": {"formation energy": -2.97}}, {"method": "optB86b-vdW", "program": "VASP 6.6.1", "values": {"formation energy": -3.136}}, {"method": "optB88-vdW", "program": "VASP 6.6.1", "values": {"formation energy": -3.252}}, {"method": "PBE+D3", "program": "our DFT code", "values": {"formation energy": -2.98}, "vCPU_hours": 0.22, "longest_run": "Our DFT code, PBE+D3 single point (58 atoms, 16 k-points, spin-polarised): 30 s on 4 vCPUs (Intel Xeon)"}, {"method": "rev-vdW-DF2", "program": "VASP 6.6.1", "values": {"formation energy": -3.13}}, {"method": "revPBE+D3", "program": "our DFT code", "values": {"formation energy": -2.885}, "vCPU_hours": 0.23, "longest_run": "Our DFT code, revPBE+D3 single point (58 atoms, 16 k-points, spin-polarised): 32 s on 4 vCPUs (Intel Xeon)"}, {"method": "rVV10", "program": "VASP 6.6.1", "values": {"formation energy": -3.125}}, {"method": "vdW-DF-cx", "program": "VASP 6.6.1", "values": {"formation energy": -3.077}}, {"method": "vdW-DF2", "program": "VASP 6.6.1", "values": {"formation energy": -3.309}}, {"method": "vdW-DF3-opt2", "program": "VASP 6.6.1", "values": {"formation energy": -3.163}}], "meta-GGAs": [{"method": "LAK", "program": "VASP 6.6.1", "values": {"formation energy": -3.202}}, {"method": "MS2", "program": "VASP 6.6.1", "values": {"formation energy": -3.073}}, {"method": "r²SCAN", "program": "our DFT code", "values": {"formation energy": -3.225, "cohesive energy": 6.29}, "vCPU_hours": 0.24, "longest_run": "Our DFT code, r²SCAN relaxation (58 atoms, 98 k-points, 2 steps): 17 s on 16 vCPUs (Intel Xeon)"}, {"method": "r²SCAN", "program": "VASP 6.6.1", "values": {"formation energy": -3.242, "cohesive energy": 6.29}}, {"method": "r²SCAN+D3", "program": "our DFT code", "values": {"formation energy": -3.253}, "vCPU_hours": 0.21, "longest_run": "Our DFT code, r²SCAN+D3 single point with band energies (58 atoms, 16 k-points, bands at 3 k-points): 24 s on 4 vCPUs (Intel Xeon)"}, {"method": "r²SCAN+D4", "program": "our DFT code", "values": {"formation energy": -3.263}, "vCPU_hours": 0.25, "longest_run": "Our DFT code, r²SCAN+D4 single point with band energies (58 atoms, 16 k-points, bands at 24 k-points): 16 s on 16 vCPUs (Intel Xeon)"}, {"method": "r²SCAN+rVV10", "program": "our DFT code", "values": {"formation energy": -3.267, "cohesive energy": 6.4}, "vCPU_hours": 0.27, "longest_run": "Our DFT code, r²SCAN+rVV10 relaxation (58 atoms, 98 k-points, 2 steps): 17 s on 16 vCPUs (Intel Xeon)"}, {"method": "SCAN", "program": "VASP 6.6.1", "values": {"formation energy": -3.277}}], "hybrid functionals": [{"method": "B3LYP", "program": "our DFT code", "values": {"formation energy": -3.323}, "vCPU_hours": 1.1, "longest_run": "Our DFT code, B3LYP relaxation (58 atoms, 9 k-points, 7 steps): 89 s on 16 vCPUs (Intel Xeon)"}, {"method": "HSE06", "program": "our DFT code", "values": {"formation energy": -3.082}, "vCPU_hours": 0.77, "longest_run": "Our DFT code, HSE06 relaxation (58 atoms, 9 k-points, 5 steps): 55 s on 16 vCPUs (AMD EPYC)"}, {"method": "HSE06+D3", "program": "our DFT code", "values": {"formation energy": -3.126}, "vCPU_hours": 0.69, "longest_run": "Our DFT code, HSE06+D3 relaxation (58 atoms, 9 k-points, 6 steps): 56 s on 16 vCPUs (AMD EPYC)"}, {"method": "HSEsol", "program": "our DFT code", "values": {"formation energy": -3.169}, "vCPU_hours": 1.5, "longest_run": "Our DFT code, HSEsol relaxation (58 atoms, 9 k-points, 5 steps): 3.2 min on 16 vCPUs (AMD EPYC)"}, {"method": "PBE0", "program": "our DFT code", "values": {"formation energy": -3.099}, "vCPU_hours": 0.93, "longest_run": "Our DFT code, PBE0 single point with band energies (58 atoms, 16 k-points, bands at 1 k-point): 63 s on 16 vCPUs (Intel Xeon)"}, {"method": "r²SCAN0", "program": "our DFT code", "values": {"formation energy": -3.301}, "vCPU_hours": 0.86, "longest_run": "Our DFT code, r²SCAN0 single point with band energies (58 atoms, 16 k-points, bands at 2 k-points): 64 s on 16 vCPUs (Intel Xeon)"}, {"method": "r²SCANh", "program": "our DFT code", "values": {"formation energy": -3.256}, "vCPU_hours": 1.3, "longest_run": "Our DFT code, r²SCANh single point with band energies (58 atoms, 16 k-points, bands at 1 k-point): 2.3 min on 16 vCPUs (Intel Xeon)"}]}, "without_a_value": [{"methods": ["AM05 in VASP"], "why": "It ran, and gave no value of this that we count. Its report says: Elemental O couldn't be calculated in AM05, so there is no formation energy."}, {"methods": ["revTPSS in VASP"], "why": "It gave no result. It was stopped before it finished."}, {"methods": ["OFR2 in VASP"], "why": "Our set-up doesn't run it."}]}